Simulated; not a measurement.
{"formula": "FeGe2", "space_group": "I4/mcm", "property": "relaxed structure and ground state", "method": {"name": "r²SCAN+D4", "program": "dft", "in_general": "The crystal is relaxed with density functional theory in a plane-wave PAW code, using r²SCAN+D4, with spin. That is r²SCAN, a meta-GGA functional, with the D4 correction for dispersion forces. DFT starts from a learned potential's guess (PET-MAD or PET-OMat) where that lies near the starting structure, and from the starting structure too where the guess goes far. A few collinear magnetic orders are tried wherever a moment survives, and the relaxation keeps the starting symmetry unless such an order lowers it. All this is at 0 K, for perfectly ordered crystals, without zero-point energy, spin–orbit coupling or a Hubbard U. D4 adds an attraction between pairs of atoms, whose strength goes by their elements, their numbers of neighbours and their estimated charges, and a term for triples. For many elements the pairs' strength can change abruptly with the number of neighbours, which put steps of up to 40 meV per atom in the energies of their measured crystals as we scaled the cells. Such steps turned up with Be, Na, Mg, K, Ca, Cr, Mn, Fe, Co, Ni, Rb, Sr, Tc, Ru, Pd, In, Sn, Cs, Ba, Eu, Re, Os, Tl and Pb, though seldom with some of them. Smaller ones, of up to about 7 meV per atom, also turned up with some of the other elements, most often Mo and W.", "caveats": ["In our tests, without D4, r²SCAN made most magnetic metals' net moments too large, a few by over half. A weak moment can be several times too large, and even a large one may not be real.", "r²SCAN puts the magnetic metals Cr, Fe and Co too low in energy beside many of their compounds, so one that has been made can seem unstable, most of all where that element is among its competing phases. In our tests, the formation energies of CoSb, Co₂P, Zr₂Co, HfCo₂, FeGe, FeSi and Cr₃Si lay about 0.1 to 0.2 eV per atom above measured ones, but those of Pt's alloys with Cr or Fe (CrPt₃, FePt, FePt₃ and Fe₃Pt) lay about as far below."]}, "notes": ["r²SCAN puts the magnetic metals Cr, Fe and Co too low in energy beside many of their compounds, so one that has been made can seem unstable, most of all where that element is among its competing phases. In our tests, the formation energies of CoSb, Co₂P, Zr₂Co, HfCo₂, FeGe, FeSi and Cr₃Si lay about 0.1 to 0.2 eV per atom above measured ones, but those of Pt's alloys with Cr or Fe (CrPt₃, FePt, FePt₃ and Fe₃Pt) lay about as far below.", "In our tests, without D4, r²SCAN made most magnetic metals' net moments too large, a few by over half. A weak moment can be several times too large, and even a large one may not be real.", "The dispersion term of r²SCAN+D4 can change abruptly with an atom's number of neighbours. As we scaled measured crystals' cells, this put steps of up to 39 meV per atom in the energies of some with Fe. We didn't check this crystal or its elements' references for such a step. One could make its cell and energy wrong."], "values": {"volume_Å3_per_atom": 14.15, "density_g_per_cm3": 7.87, "formation_energy_eV_per_atom": 0.066, "band_gap_eV": 0.0, "magnetic_order": "antiferromagnetic", "net_spin_moment_μB_per_formula_unit": 0.0, "largest_atomic_spin_moment_μB": 2.04}, "structure": {"cell": {"a": 5.888, "c": 4.897}, "sites": [["Fe", "4a", 0, 0, 0.25], ["Ge", "8h", 0.1546, 0.6546, 0]], "relaxed_in": "r²SCAN+D4", "starting_structure": "a calculated one from the Materials Project", "before_relaxation": {"space_group": "I4/mcm", "cell": {"a": 5.919, "c": 4.903}, "sites": [["Fe", "4a", 0, 0, 0.25], ["Ge", "8h", 0.1549, 0.6549, 0]]}}, "notes_on_the_results": {"notes": ["Relaxed FeGe₂: space group I4/mcm, 6 atoms in the primitive cell, 14.15 Å³ per atom, 7.87 g/cm³", "Neighbours: Fe has 2 Fe at 2.45 Å and 8 Ge at 2.54 Å. Ge has 4 Fe at 2.54 Å and 3 Ge (1 at 2.57 and 2 at 2.92 Å).", "Formation energy: 0.066 eV per atom, from ferromagnetic bcc Fe (space group Im-3m) and Ge (space group Fd-3m).", "Magnetism: antiferromagnetic, with no net moment. Spins are parallel out to 2.45 Å, and opposed in all of the Fe–Fe pairs at 4.16 Å and in all at 4.83 Å. The spins form alternating (100) layers, 2.9 Å apart. The moments within atomic spheres, whose radii are about 0.4 of each atom's shortest bond and so grow with it, are Fe ±2.04 μB.", "This is the lowest state found from 16 collinear starts. On the structure relaxed from parallel spins, rougher runs with fewer k-points give the states these energies in meV per Fe, by the share of Fe–Fe pairs that are opposed: this order (none at 2.44 Å and all at 4.16 Å), −69; none at 2.44 Å and 3/4 at 4.16 Å, −62; none at 2.44 Å and half at 4.16 Å, −42; parallel, 0; all at 2.44 Å and all at 4.16 Å, +220. With each relaxed and with the full k-points, this state lies 68 meV per Fe below parallel spins. The list leaves out further states, from +27 up.", "Band gap (r²SCAN+D4): none, so it is a metal. Its electrons could fill whole bands, but these overlap the next by at least 0.70 eV. The density of states at the Fermi level, averaged over about 0.1 eV, is 0.15 per eV per atom."]}, "run_times": {"this_calculation": ["r²SCAN+D4 single point, 16 runs: from 4 s (6 atoms, 5×5×5 k-mesh, spin-polarised) to 13 s (6 atoms, 7×7×7 k-mesh, spin-polarised, light settings) on 4 vCPUs, summing to 2.2 min.", "r²SCAN+D4 single point, 8 runs (spin-polarised): from 5 s (12 atoms, 180 k-points, light settings) to 25 s (24 atoms, 288 k-points) on 16 vCPUs, summing to 95 s.", "r²SCAN+D4 relaxation, 5 runs (spin-polarised): from 6 s (6 atoms, 8×8×8 k-mesh, 7 steps) to 25 s (24 atoms, 128 k-points, 5 steps) on 16 vCPUs, summing to 75 s.", "r²SCAN+D4 single point with band energies (12 atoms, 576 k-points, bands at 138 k-points, spin-polarised): 26 s on 16 vCPUs (Intel Xeon).", "Together these used 61 vCPU-minutes."]}}